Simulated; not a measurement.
{"formula": "PaBr4F", "space_group": "I4/m", "property": "electric field gradients and quadrupole couplings", "method": {"name": "r²SCAN+rVV10", "program": "dft", "known_error": "In our tests on 74 crystals, 83 quadrupole couplings of various elements lay typically 10% from the measured ones, and within 25% four times in five, though small ones can be far off."}, "notes": ["The gradients are for atoms at rest. Vzz is the tensor's principal value of largest size. A coupling is the size of eQVzz/h, for the isotope's tabulated quadrupole moment Q (Stone, IAEA, INDC(NDS)-0833, 2021). The gradients are calculated with harder PAW data than usual, which can change the gradients at elements other than Pa by about a tenth.", "Spin–orbit coupling is left out, which can move the gradients at and beside Pa. In our tests it moved some heavy elements' by next to nothing, and Bi's in Bi₂Se₃ by over half.", "The remaining notes are on the crystal's structure and ground state.", "Few compounds of Pa have been made, so a missing competing phase is likelier than usual.", "Where empty 5f levels set the gap, that in r²SCAN+rVV10 can be far narrower than a hybrid functional's, and we haven't tested it against measurement.", "With spin–orbit coupling a gap in r²SCAN+rVV10 is usually too narrow, so it needn't be nearer the real one than the gap without."], "values": {"sites": {"Pa": {"Vzz_1e21_V_per_m2": 1.31, "asymmetry": 0.0, "Vzz_axis": "along c (towards a neighbouring F)"}, "Br": {"Vzz_1e21_V_per_m2": 8.43, "asymmetry": 0.62, "isotope": "79Br", "quadrupole_coupling_size_MHz": 62.9, "highest_NQR_line_MHz": 33.4}, "F": {"Vzz_1e21_V_per_m2": 6.13, "asymmetry": 0.0}}}, "structure": {"cell": {"a": 9.303, "c": 4.502}, "sites": [["Pa", "2a", 0, 0, 0], ["Br", "8h", 0.0756, 0.2753, 0], ["F", "2b", 0, 0, 0.5]], "relaxed_in": "r²SCAN+rVV10", "starting_structure": "a calculated one from the Alexandria database"}, "ground_state": {"method": "r²SCAN+rVV10", "program": "dft", "energy_above_hull_meV_per_atom": 15, "magnetic_order": "none"}, "run_times": {"this_property": ["r²SCAN+rVV10 single point with electric field gradients (6 atoms, 192 k-points, 800 eV cutoff): 1.8 min on 4 vCPUs (Intel Xeon)."]}}